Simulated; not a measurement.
{"material": "amorphous SiO₂/largely crystalline HfO₂ with an oxide layer of 50% Li and 50% Sr", "family": "dipole layers between amorphous silica and largely crystalline hafnia", "design": {"dopant": "Sr", "codopant": "Li", "share": 50}, "added_cations_1e14_per_cm2": {"Li": 3.63, "Sr": 3.63}, "method": "Learned potentials made this structure. NEP89 quenched the two films, and PET-MAD relaxed them, and then, with every mass set to 25 u, melted the middle of the stack at 5000 K, held it at 3200 K for 4.5 ps, cooled it to 1400 K in 9 ps and then to 100 K, and relaxed it. r²SCAN at 500 eV (PAW, Γ point, dipole correction) then relaxed it for up to 12 steps, towards 0.12 eV/Å. Atoms tagged 0 stayed where the potentials put them, and those tagged 2 moved as one body. The undoped stacks' and crystalline oxides' values were calculated beforehand in the DFT code, with the same PAW files. A threshold shift is the vacuum step of a blank, which is the same stack with a layer of HfO₂, less this stack's.", "check_against_measurements": "This method missed its check: for six elements, differences between mean shifts were 0.32 V off, where 0.25 was allowed and predicting no change gives 0.44. That supports a large change's direction, and not its size. The other quantities are unchecked. No measured shift was compared for Li. Measured with Sr alone, in other stacks: the most negative of five caps of unknown dose (Kirsch et al., Applied Physics Letters, 2008), whose shifts were 0.25 to 0.6 V in size (Sivasubramani et al., VLSI Symposium 2007).", "limits": "There is no silicon channel, gate metal or fixed charge, and the layer was put at the interface by hand. The potentials have no explicit long-range electrostatics. PET-MAD's energies favour large dipoles more than r²SCAN's do, so it probably exaggerates differences between layers. The slab's free faces can set its gap. The melt's height is fixed by an assumed volume for each oxide, which the added thickness mostly repeats.", "note": "This is one small glass. Its step scatters from glass to glass by 0.6 to 1.2 V, depending on the layer, so only the mean of many is a prediction. A state's shares are as the DFT code divides it among the atoms, and another division would give other shares.", "zero_of_the_shifts": "The blank only adds HfO₂ to HfO₂, which should shift nothing, yet its vacuum step lies 0.26 ± 0.05 V from that of the stack with no layer, for an unknown cause. So the zero of these shifts is unsure by about that much, and those from the blank were mostly more negative than the measured ones.", "threshold_shift_of_all_cells_V": {"mean": -0.884, "standard_error": 0.082, "cells": 128, "mean_from_the_stack_with_no_layer": -0.619}, "r2SCAN": {"vacuum_step_hafnia_less_silica_eV": -0.59, "slab_gap_eV": 4.518, "highest_filled_state_shares": {"Si": 0.0, "O": 0.95, "Hf": 0.05, "Sr": 0.0, "Li": 0.0}, "lowest_empty_state_shares": {"Si": 0.0, "O": 0.4, "Hf": 0.59, "Sr": 0.0, "Li": 0.0}, "threshold_shift_V": -1.263, "largest_force_left_eV_per_angstrom": 0.096, "dopants": {"Li": {"effective_coordination_number": 3.1, "oxygen_bond_angstrom": 1.967, "share_of_its_oxygens_on_Si": 0.54, "share_of_its_oxygens_on_Hf": 0.77}, "Sr": {"effective_coordination_number": 4.98, "oxygen_bond_angstrom": 2.529, "share_of_its_oxygens_on_Si": 0.65, "share_of_its_oxygens_on_Hf": 0.65}}, "Si_O_Si_bridges": 42, "oxygens_on_one_Si": 12, "O_O_bonds": 0}, "structure_from_the_learned_potentials": {"cell_angstrom": [10.5, 10.5, 28.0], "elements": "Si Si Si O O O O O Si O O O O O O O O O Si O Si O O O Si O O O O O Si O Si O O Si Si O Si Si Si O O O Si O O O Si O O Si O Si Si O O O O O O O O Si O O O Si Si O Si Si Hf O O Hf Hf O Hf O O O O O O Hf O Hf O Hf Hf O O Hf Hf O O O O Hf O O Hf O O O O Hf Hf Hf O Hf O O O O O Hf O O O O O Hf O Hf Hf O Hf O O O Hf O Hf O O O O O Hf O O O O Sr O O Li Li Sr O Sr O Li O Sr Li", "tags": "10100011001001011011010010101011010110001111011001101101000110010101100012212221222112122222121212221112112111221111212111212122111122222121112111111111111111", "positions_angstrom": [[5.127, 9.396, 10.555], [5.356, 6.507, 5.728], [5.538, 1.571, 9.048], [4.18, 5.397, 5.567], [1.628, 4.806, 5.496], [1.114, 8.47, 7.662], [4.98, 2.45, 10.267], [5.299, 2.577, 15.333], [8.049, 5.33, 5.94], [6.78, 2.412, 8.393], [9.152, 3.426, 13.751], [6.089, 2.103, 5.876], [2.906, 4.525, 7.792], [0.896, 2.448, 12.658], [0.042, 10.028, 5.864], [10.318, 4.562, 11.603], [4.72, 6.523, 12.222], [6.75, 5.894, 5.135], [3.319, 5.514, 9.016], [5.842, 9.325, 11.954], [1.043, 8.726, 6.07], [5.462, 8.1, 9.63], [2.514, 9.02, 5.511], [9.442, 9.755, 8.196], [0.516, 2.086, 9.231], [4.476, 9.098, 7.414], [3.472, 9.492, 10.721], [7.927, 3.803, 6.449], [1.518, 10.426, 12.302], [8.487, 1.21, 6.645], [9.938, 3.938, 10.169], [3.361, 1.658, 12.207], [0.017, 8.71, 8.82], [2.641, 5.501, 10.559], [3.513, 2.834, 5.855], [1.827, 1.45, 11.825], [0.039, 3.796, 13.063], [0.571, 7.324, 5.41], [4.574, 1.642, 6.228], [4.758, 7.742, 8.248], [4.68, 2.501, 11.842], [1.619, 1.428, 10.208], [5.841, 0.135, 9.722], [5.843, 1.86, 12.78], [0.358, 5.767, 5.849], [9.583, 2.305, 10.114], [0.831, 9.148, 10.142], [5.62, 6.753, 7.311], [9.351, 6.058, 8.375], [0.774, 3.697, 9.233], [8.911, 4.914, 9.427], [4.083, 9.208, 5.834], [4.797, 5.221, 9.704], [8.89, 7.838, 14.282], [9.804, 0.37, 7.068], [9.69, 7.382, 9.219], [4.896, 7.964, 5.109], [0.142, 5.61, 7.47], [4.504, 1.344, 7.832], [8.764, 6.217, 14.299], [1.986, 7.934, 12.34], [0.369, 1.413, 7.772], [4.37, 0.25, 5.41], [4.236, 5.392, 11.267], [9.456, 5.36, 5.114], [9.847, 8.229, 15.585], [3.315, 7.041, 8.415], [1.967, 9.14, 11.313], [5.718, 1.344, 14.364], [8.207, 6.273, 7.261], [3.06, 4.377, 6.168], [7.349, 2.369, 6.857], [3.446, 7.485, 17.213], [9.927, 5.156, 22.835], [6.43, 7.963, 22.89], [6.467, 9.507, 15.935], [1.18, 9.114, 22.459], [9.929, 10.406, 22.836], [8.178, 3.863, 22.464], [4.633, 2.694, 18.072], [1.179, 7.644, 21.068], [1.177, 5.12, 20.876], [2.928, 5.156, 22.83], [7.33, 8.336, 14.492], [7.705, 3.831, 16.037], [2.929, 1.28, 21.36], [7.863, 9.073, 17.382], [8.181, 9.113, 22.463], [6.426, 2.713, 22.891], [6.428, 1.277, 21.365], [1.178, 3.864, 22.458], [8.176, 2.392, 21.077], [6.365, 6.144, 19.242], [2.93, 6.53, 21.36], [8.185, 5.11, 18.765], [4.687, 10.369, 20.878], [5.196, 8.041, 16.238], [2.93, 7.966, 22.886], [4.684, 5.12, 20.879], [4.679, 3.864, 22.461], [10.365, 2.899, 15.932], [9.898, 6.409, 19.238], [1.436, 9.879, 18.723], [8.179, 7.643, 21.074], [5.644, 0.474, 17.034], [8.372, 6.17, 17.063], [8.178, 5.117, 20.88], [9.787, 7.68, 17.514], [8.363, 0.052, 18.716], [0.304, 2.264, 17.693], [4.681, 7.644, 21.072], [9.926, 1.278, 21.363], [1.09, 0.42, 17.082], [9.854, 3.922, 18.582], [9.534, 8.738, 13.125], [6.521, 0.955, 19.306], [8.178, 10.368, 20.881], [6.573, 2.415, 17.044], [6.428, 5.154, 22.837], [1.383, 7.992, 17.829], [0.447, 5.783, 16.747], [7.256, 0.837, 14.75], [1.177, 10.369, 20.876], [9.505, 4.704, 15.535], [9.932, 7.965, 22.886], [4.572, 0.575, 18.728], [4.682, 9.114, 22.461], [1.176, 2.393, 21.069], [1.098, 5.214, 18.61], [1.881, 3.528, 17.918], [2.722, 1.047, 19.293], [8.372, 1.458, 17.293], [6.43, 6.527, 21.364], [4.679, 2.394, 21.071], [9.928, 6.529, 21.362], [6.429, 10.404, 22.839], [2.93, 10.406, 22.829], [6.744, 3.746, 18.584], [2.927, 2.716, 22.884], [3.548, 9.319, 18.242], [4.888, 4.743, 18.788], [10.041, 1.152, 19.28], [9.929, 2.715, 22.888], [9.942, 9.188, 18.851], [2.984, 6.08, 19.067], [7.859, 10.334, 12.455], [4.927, 10.442, 14.527], [4.457, 5.532, 17.027], [8.71, 2.133, 15.171], [1.539, 6.127, 15.15], [1.146, 9.467, 14.689], [0.765, 4.863, 14.026], [6.377, 5.907, 15.389], [2.639, 7.612, 15.439], [1.307, 6.216, 11.884], [4.376, 4.035, 12.16], [4.25, 8.308, 13.555], [3.469, 3.212, 16.698]]}, "structure_after_r2SCAN": {"cell_angstrom": [10.5, 10.5, 28.0], "elements": "Si Si Si O O O O O Si O O O O O O O O O Si O Si O O O Si O O O O O Si O Si O O Si Si O Si Si Si O O O Si O O O Si O O Si O Si Si O O O O O O O O Si O O O Si Si O Si Si Hf O O Hf Hf O Hf O O O O O O Hf O Hf O Hf Hf O O Hf Hf O O O O Hf O O Hf O O O O Hf Hf Hf O Hf O O O O O Hf O O O O O Hf O Hf Hf O Hf O O O Hf O Hf O O O O O Hf O O O O Sr O O Li Li Sr O Sr O Li O Sr Li", "tags": "10100011001001011011010010101011010110001111011001101101000110010101100012212221222112122222121212221112112111221111212111212122111122222121112111111111111111", "positions_angstrom": [[5.112, 9.418, 10.533], [5.356, 6.507, 5.728], [5.536, 1.573, 9.045], [4.18, 5.397, 5.567], [1.628, 4.806, 5.496], [1.114, 8.47, 7.662], [4.917, 2.436, 10.242], [5.181, 2.55, 15.276], [8.049, 5.33, 5.94], [6.78, 2.412, 8.393], [9.038, 3.495, 13.591], [6.089, 2.103, 5.876], [2.906, 4.525, 7.792], [0.791, 2.407, 12.643], [0.042, 10.028, 5.864], [10.367, 4.577, 11.533], [4.822, 6.513, 12.215], [6.75, 5.894, 5.135], [3.344, 5.51, 9.017], [5.788, 9.354, 11.944], [1.043, 8.726, 6.07], [5.458, 8.111, 9.626], [2.514, 9.02, 5.511], [9.442, 9.755, 8.196], [0.521, 2.084, 9.227], [4.476, 9.098, 7.414], [3.456, 9.534, 10.649], [7.927, 3.803, 6.449], [1.542, 10.407, 12.301], [8.487, 1.21, 6.645], [9.943, 3.936, 10.127], [3.297, 1.744, 12.23], [0.017, 8.71, 8.82], [2.691, 5.495, 10.562], [3.513, 2.834, 5.855], [1.784, 1.446, 11.835], [-0.022, 3.804, 13.0], [0.571, 7.324, 5.41], [4.574, 1.642, 6.228], [4.758, 7.742, 8.248], [4.646, 2.512, 11.82], [1.607, 1.422, 10.212], [5.869, 0.141, 9.706], [5.803, 1.84, 12.732], [0.358, 5.767, 5.849], [9.581, 2.309, 10.084], [0.813, 9.188, 10.128], [5.62, 6.753, 7.311], [9.351, 6.058, 8.375], [0.78, 3.692, 9.194], [8.899, 4.901, 9.399], [4.083, 9.208, 5.834], [4.839, 5.237, 9.678], [8.85, 7.834, 14.184], [9.804, 0.37, 7.068], [9.699, 7.377, 9.22], [4.896, 7.964, 5.109], [0.142, 5.61, 7.47], [4.504, 1.344, 7.832], [8.679, 6.217, 14.178], [2.018, 7.895, 12.24], [0.369, 1.413, 7.772], [4.37, 0.25, 5.41], [4.294, 5.408, 11.251], [9.456, 5.36, 5.114], [9.793, 8.182, 15.501], [3.315, 7.041, 8.415], [1.971, 9.143, 11.277], [5.629, 1.325, 14.312], [8.207, 6.273, 7.261], [3.06, 4.377, 6.168], [7.349, 2.369, 6.857], [3.386, 7.461, 17.116], [9.885, 5.073, 22.744], [6.388, 7.88, 22.799], [6.416, 9.468, 15.864], [1.139, 9.031, 22.368], [9.887, 10.323, 22.745], [8.136, 3.781, 22.373], [4.582, 2.668, 17.999], [1.137, 7.561, 20.978], [1.135, 5.037, 20.786], [2.886, 5.074, 22.74], [7.306, 8.385, 14.383], [7.611, 3.792, 15.877], [2.887, 1.198, 21.27], [7.789, 9.053, 17.299], [8.139, 9.03, 22.373], [6.384, 2.631, 22.8], [6.386, 1.194, 21.275], [1.136, 3.781, 22.368], [8.134, 2.31, 20.986], [6.32, 6.11, 19.153], [2.888, 6.447, 21.27], [8.122, 5.102, 18.68], [4.645, 10.287, 20.787], [5.133, 8.01, 16.103], [2.888, 7.884, 22.795], [4.642, 5.038, 20.788], [4.637, 3.781, 22.37], [10.23, 2.905, 15.757], [9.861, 6.344, 19.142], [1.365, 9.887, 18.624], [8.138, 7.56, 20.984], [5.609, 0.451, 16.949], [8.353, 6.104, 16.937], [8.136, 5.034, 20.79], [9.794, 7.619, 17.434], [8.317, -0.011, 18.638], [0.093, 2.193, 17.515], [4.64, 7.562, 20.982], [9.885, 1.195, 21.273], [0.992, 0.39, 16.94], [9.752, 3.853, 18.483], [9.519, 8.733, 13.04], [6.487, 0.91, 19.21], [8.136, 10.285, 20.79], [6.539, 2.387, 16.95], [6.386, 5.071, 22.747], [1.348, 8.028, 17.685], [0.421, 5.748, 16.688], [7.17, 0.847, 14.718], [1.135, 10.286, 20.786], [9.412, 4.737, 15.456], [9.89, 7.883, 22.796], [4.53, 0.539, 18.642], [4.641, 9.031, 22.371], [1.135, 2.31, 20.979], [1.037, 5.054, 18.529], [1.744, 3.396, 17.754], [2.676, 0.994, 19.201], [8.379, 1.457, 17.241], [6.388, 6.445, 21.274], [4.638, 2.312, 20.98], [9.886, 6.446, 21.272], [6.387, 10.321, 22.749], [2.888, 10.324, 22.738], [6.706, 3.732, 18.445], [2.885, 2.633, 22.794], [3.509, 9.295, 18.131], [4.836, 4.712, 18.677], [10.035, 1.052, 19.182], [9.887, 2.633, 22.797], [9.89, 9.126, 18.764], [2.912, 5.99, 18.958], [7.827, 10.32, 12.424], [4.83, 10.436, 14.464], [4.43, 5.529, 16.931], [8.589, 2.209, 14.968], [1.512, 6.065, 15.112], [1.097, 9.486, 14.726], [0.717, 4.869, 13.951], [6.264, 5.837, 15.179], [2.589, 7.568, 15.346], [1.307, 6.169, 11.945], [4.421, 4.055, 12.144], [4.199, 8.301, 13.515], [3.39, 3.036, 16.596]]}, "run_times": ["melt and quench of 2 cells with the learned potential PET-MAD, 64 runs (158 atoms): 2,682 to 5,552 s each on 4 vCPUs (AMD EPYC, Intel Xeon).", "r²SCAN relaxation, 128 runs (158 atoms): 75 to 1,528 s each on 16 vCPUs (AMD EPYC, Intel Xeon).", "HSE06 single point, 4 runs (158 atoms): 374 to 922 s each on 16 vCPUs (AMD EPYC, Intel Xeon)."]}